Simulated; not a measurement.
{"formula": "BaSrGeO4", "space_group": "P2_1/m", "property": "effective masses", "method": {"name": "r²SCAN without spin–orbit coupling or phonons, as the bare bands' conductivity masses, averaged over each edge's carriers at 300 K", "program": "The DFT code and BoltzTraP2 26.3.1", "known_error": "We have no test on bands as narrow as its holes', whose masses depend strongly on the functional, and whose real carriers often hop as small polarons, while in our tests the electrons' masses of 12 semiconductors were 8% off HSE06's."}, "notes": ["A carrier's mass is the harmonic mean over directions.", "The distance to the next band is the least at one k-point, among the states within 0.1 eV of the edge.", "Values are capped at 50 mₑ. A heavier mass is only rough, and the interpolation's noise can make it far too light.", "The remaining notes are on the crystal's structure and ground state.", "The gap in r²SCAN is typically 20 to 30% too narrow, by our tests."], "caution": "The crystal's structure or ground state is in some doubt; see the notes after the results.", "values": {"electron_mass_mₑ": 0.45, "electron_masses_by_direction_mₑ": {"along b": 0.41, "at 7° from the normal to the bc plane": 0.46, "at 7° from c": 0.49}, "electron_density_of_states_mass_mₑ": 0.45, "effective_density_of_conduction_states_at_300_K_per_cm3": 7.5e+18, "conduction_bottom_at": "Γ", "distance_to_the_next_conduction_band_eV": 1.47, "hole_mass_mₑ": 3.4, "hole_masses_by_direction_mₑ": {"along b": 1.3, "at 9° from [101]": 11, "at 4° from [10−1]": "over 50"}, "hole_density_of_states_mass_mₑ": 6.1, "effective_density_of_valence_states_at_300_K_per_cm3": 3.8e+20, "valence_top_at": "Γ", "distance_to_the_next_valence_band_eV": 0.16}, "structure": {"cell": {"a": 5.833, "b": 5.937, "c": 7.264, "beta": 109}, "sites": [["Ba", "2e", 0.203, 0.25, 0.427], ["Sr", "2e", 0.3057, 0.25, 0.9656], ["Ge", "2e", 0.7445, 0.25, 0.8094], ["O", "2e", 0.9167, 0.25, 0.0578], ["O", "2e", 0.9354, 0.25, 0.6645], ["O", "4f", 0.4571, 0.5188, 0.2414]], "relaxed_in": "r²SCAN", "starting_structure": "a calculated one from the Alexandria database"}, "ground_state": {"method": "r²SCAN", "program": "dft", "energy_above_hull_meV_per_atom": 62, "magnetic_order": "none"}, "notes_on_the_results": {"notes": ["Holes, whose edge lies at Γ: 1.30 mₑ along b, 10.8 at 9° from [101] and 53 at 4° from [10−1], with a harmonic mean of 3.40. Their density-of-states mass, with all bands and valleys, is 6.07 mₑ. At the edge's own wavevector, the next band lies 0.34 eV lower. Among the states within 0.1 eV of the edge, that vertical distance falls to about 0.16 eV.", "The remaining notes are on the crystal's structure and ground state.", "The crystal lies 62 meV per atom above another structure of this formula, one built by analogy with a form of SrPbGeO₄, in space group P2_12_12_1."]}, "run_times": {"this_property": ["r²SCAN single point with band energies, 5 runs (14 atoms, 40 k-points): from 8 s (bands at 77 k-points) to 12 s (bands at 320 k-points) on 16 vCPUs (AMD EPYC), summing to 49 s.", "BoltzTraP2, band interpolation and Boltzmann transport (14 atoms, 5 bands, 541 irreducible k-points): 6 s on 4 vCPUs (Intel Xeon).", "Together these used 13 vCPU-minutes."]}}